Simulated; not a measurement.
{"formula": "PbInNpBr6", "space_group": "P-31c", "property": "orbital make-up of the electronic states", "method": {"name": "r²SCAN+U (U = 1 eV on Np), with Löwdin's projections of the states", "program": "dft", "known_error": "We haven't tested it with a U on an f shell, and without a U another choice of orbitals often changes a share by 10 to 60% of itself, and typically moves a centre by 0.1 eV, or by 0.3 for an early metal's d and 0.7 for a metal's p."}, "notes": ["The DFT code projects the states on free atoms' orbitals, made orthogonal by Löwdin's method, and our own script averages over energy, so counts and shares are approximate.", "A shell's centre is the mean energy of the middle 80% of its filled states, over all its element's atoms, and its marks are the means around their 10% and 90% points. Its count includes its share of the bonds, so a formally empty shell has one too.", "Energies are from the valence-band top, and states are counted down to −12 eV, or −17 for Pb 6s, Pb 6p, In 5s, In 5p, Np 6d and Br 4p. A shell may have gaps between its marks, so its centre is a mean and needn't be a level. Weight in a distant band can pull a mark far out, and the centre too.", "The U lowers the filled states of the shell that it acts on and raises the empty ones, so these figures depend on its size.", "In reality the 5f states of Np are much changed by spin–orbit coupling and by correlation, which are left out, so their figures are only a rough guide.", "The shares of the highest filled and the lowest empty state are means over any states that are degenerate with them. Those within 0.3 eV can differ, since a flatter band nearby can outweigh that state.", "The rest of the states lies in shells that aren't named, such as most elements' outer s, or in no orbital, as between the atoms. Most metals' empty p shells aren't projected on, so their neighbours' counts and shares take in part of that weight.", "The d shell of Np is wide enough to take in part of the neighbours' states, so its weight in the filled states can be too high.", "These states are calculated without spin–orbit coupling, which would split Br 4p, In 5p and Pb 6p.", "The remaining notes are on the crystal's structure and ground state.", "The ground state's moments on neptunium are the spins alone, without the orbital moments that spin–orbit coupling brings. The real moments on neptunium, and their order, may be quite different, or they may vanish.", "With spin–orbit coupling a gap in r²SCAN+U is usually too narrow, so it needn't be nearer the real one than the gap without.", "r²SCAN+U can choose the wrong magnetic order, or give one to a crystal that really has none."], "caution": "The crystal's structure or ground state is in some doubt; see the notes after the results.", "structure": {"cell": {"a": 7.745, "c": 13.684}, "sites": [["Pb", "2c", "1/3", "2/3", 0.25], ["In", "2b", 0, 0, 0], ["Np", "2d", "2/3", "1/3", 0.25], ["Br", "12i", 0.0111, 0.3653, 0.6303]], "relaxed_in": "r²SCAN+U (U = 1 eV on Np)", "starting_structure": "a calculated one from the Alexandria database"}, "values": {"filled_shells": {"Pb 6s": {"electrons_per_atom": 2.0, "centre_eV": -7.26, "lower_mark_eV": -8.3, "upper_mark_eV": -1.5}, "Pb 6p": {"electrons_per_atom": 1.3, "centre_eV": null, "lower_mark_eV": null, "upper_mark_eV": -2.6}, "In 5s": {"electrons_per_atom": 2.0, "centre_eV": -2.57, "lower_mark_eV": -4.4, "upper_mark_eV": -0.6}, "In 5p": {"electrons_per_atom": 0.7, "centre_eV": null, "lower_mark_eV": null, "upper_mark_eV": -2.1}, "Np 6d": {"electrons_per_atom": 1.7, "centre_eV": null, "lower_mark_eV": null, "upper_mark_eV": -1.9}, "Np 5f": {"electrons_per_atom": 4.2, "centre_eV": -0.49, "lower_mark_eV": -2.0, "upper_mark_eV": -0.2}, "Br 4p": {"electrons_per_atom": 5.4, "centre_eV": -2.53, "lower_mark_eV": -3.7, "upper_mark_eV": -1.6}}, "shares_within_0.3_eV_of_the_valence_band_top_percent": {"Np 5f": 74, "Br 4p": 21, "In 5s": 3, "Pb 6s": 1, "the rest": 1}, "shares_within_0.3_eV_of_the_conduction_band_bottom_percent": {"Np 5f": 94, "Br 4p": 2, "Pb 6p": 2, "In 5p": 1, "the rest": 1}, "shares_of_the_highest_filled_state_percent": {"Np 5f": 41, "Br 4p": 36, "In 5s": 15, "Pb 6s": 4, "Np 6d": 1, "the rest": 1}, "shares_of_the_lowest_empty_state_percent": {"Np 5f": 93, "Pb 6p": 4, "In 5p": 2, "Br 4p": 1, "the rest": 1}, "other_spins_edge_below_the_valence_band_top_eV": 0.42, "other_spins_edge_above_the_conduction_band_bottom_eV": 0.49, "top_and_bottom_have_opposite_spins": false}, "ground_state": {"method": "r²SCAN+U", "program": "dft", "energy_above_hull_meV_per_atom": 38, "magnetic_order": "ferromagnetic", "kind_of_order_is_decided_in_this_method": false}, "notes_on_the_results": {"notes": ["Part of Pb 6p lies far down, among the s bands, which pull its lower mark down to −14.1 eV, and can pull its centre too, which comes out at −4.36 eV, so neither is given as a value.", "Part of In 5p lies far down, among the s bands, which pull its lower mark down to −14.7 eV, and can pull its centre too, which comes out at −4.63 eV, so neither is given as a value.", "Part of Np 6d lies far down, among the s bands, which pull its lower mark down to −14.7 eV, and can pull its centre too, which comes out at −4.46 eV, so neither is given as a value.", "The remaining notes are on the crystal's structure and ground state.", "The magnetic order is undecided, since the lowest states are too close to rank with confidence. The spins lie 7.7 Å or more apart and hardly couple, so they would be paramagnetic at all but the lowest temperatures.", "The gap depends on the order: in r²SCAN+U and on the same k-points, another state, with opposed spins and no net moment, has a gap that is 0.12 eV wider.", "The electrons with a U may settle in several states, and this is the lowest that a search found in this cell."]}, "run_times": {"this_property": ["r²SCAN+U single point with density of states (18 atoms, 48 k-points, 324-point k-mesh for the density of states, spin-polarised): 84 s on 16 vCPUs (Intel Xeon)."]}}